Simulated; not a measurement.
{"material": "amorphous SiO₂/largely crystalline HfO₂ with an oxide layer of Y", "family": "dipole layers between amorphous silica and largely crystalline hafnia", "design": {"dopant": "Y", "codopant": null, "share": 50}, "added_cations_1e14_per_cm2": {"Y": 7.26}, "method": "Learned potentials made this structure. NEP89 quenched the two films, and PET-MAD relaxed them, and then, with every mass set to 25 u, melted the middle of the stack at 5000 K, held it at 3200 K for 4.5 ps, cooled it to 1400 K in 9 ps and then to 100 K, and relaxed it. r²SCAN at 500 eV (PAW, Γ point, dipole correction) then relaxed it for up to 12 steps, towards 0.12 eV/Å. Atoms tagged 0 stayed where the potentials put them, and those tagged 2 moved as one body. The undoped stacks' and crystalline oxides' values were calculated beforehand in the DFT code, with the same PAW files. A threshold shift is the vacuum step of a blank, which is the same stack with a layer of HfO₂, less this stack's.", "check_against_measurements": "This method missed its check: for six elements, differences between mean shifts were 0.32 V off, where 0.25 was allowed and predicting no change gives 0.44. That supports a large change's direction, and not its size. The other quantities are unchecked. Measured with Y alone, in other stacks: −0.14 V for 0.1 nm of its oxide, and −0.22 V for 0.7 nm (Zheng et al., IEEE Transactions on Electron Devices, 2022).", "limits": "There is no silicon channel, gate metal or fixed charge, and the layer was put at the interface by hand. The potentials have no explicit long-range electrostatics. PET-MAD's energies favour large dipoles more than r²SCAN's do, so it probably exaggerates differences between layers. The slab's free faces can set its gap. The melt's height is fixed by an assumed volume for each oxide, which the added thickness mostly repeats.", "note": "This is one small glass. Its step scatters from glass to glass by 0.6 to 1.2 V, depending on the layer, so only the mean of many is a prediction. A state's shares are as the DFT code divides it among the atoms, and another division would give other shares.", "zero_of_the_shifts": "The blank only adds HfO₂ to HfO₂, which should shift nothing, yet its vacuum step lies 0.26 ± 0.05 V from that of the stack with no layer, for an unknown cause. So the zero of these shifts is unsure by about that much, and those from the blank were mostly more negative than the measured ones.", "threshold_shift_of_all_cells_V": {"mean": -0.468, "standard_error": 0.07, "cells": 128, "mean_from_the_stack_with_no_layer": -0.203}, "r2SCAN": {"vacuum_step_hafnia_less_silica_eV": -1.776, "slab_gap_eV": 3.938, "highest_filled_state_shares": {"O": 0.94, "Si": 0.0, "Hf": 0.04, "Y": 0.02}, "lowest_empty_state_shares": {"O": 0.4, "Si": 0.0, "Hf": 0.59, "Y": 0.0}, "threshold_shift_V": 1.028, "largest_force_left_eV_per_angstrom": 0.056, "dopants": {"Y": {"effective_coordination_number": 5.37, "oxygen_bond_angstrom": 2.265, "share_of_its_oxygens_on_Si": 0.27, "share_of_its_oxygens_on_Hf": 0.77}}, "Si_O_Si_bridges": 45, "oxygens_on_one_Si": 7, "O_O_bonds": 0}, "structure_from_the_learned_potentials": {"cell_angstrom": [10.5, 10.5, 29.0], "elements": "O Si Si O Si Si O O O O O O O O Si Si O Si O O Si O Si O O O O O O O O O Si Si Si Si O Si O O O O O O O O O Si Si Si O O Si O Si Si Si O O Si O Si O O O O O O O O Si O O O O Hf O Hf Hf O O Hf O O Hf O O O O O O O O O Hf O O O O Hf Hf O Hf Hf Hf O O Hf O Hf O O Hf Hf Hf O Hf O Hf Hf O Hf O O O O O O O O O O O O Hf O O Hf O O Hf Hf O O Y Y O O O Y O O Y Y Y Y O O O O O Y O O", "tags": "00111101010010011110101010000111100000111001111110000100010111100000100121211221211121122222111212121221122221222221121211111112212111122221121211111111111111111111", "positions_angstrom": [[3.792, 8.636, 7.558], [7.759, 6.128, 5.825], [9.349, 1.283, 9.341], [5.174, 6.512, 11.884], [0.067, 8.723, 8.855], [2.258, 9.181, 10.734], [2.529, 9.743, 5.629], [4.18, 5.112, 9.807], [0.84, 8.974, 7.432], [9.557, 7.459, 8.811], [9.82, 1.981, 7.96], [0.315, 0.647, 5.94], [1.072, 8.305, 10.083], [5.934, 2.507, 5.534], [5.158, 8.145, 8.299], [5.427, 0.305, 11.755], [6.148, 2.795, 9.882], [3.235, 0.945, 8.954], [6.447, 1.485, 12.251], [5.305, 6.587, 7.917], [8.067, 10.472, 14.546], [7.894, 6.068, 7.436], [4.394, 5.121, 11.441], [7.062, 10.428, 5.489], [5.584, 0.243, 10.168], [6.581, 5.103, 5.377], [7.075, 1.338, 7.686], [5.059, 8.904, 5.251], [7.426, 7.683, 5.416], [5.21, 8.178, 9.885], [3.188, 8.172, 11.575], [7.868, 0.953, 9.834], [9.394, 3.885, 10.913], [0.003, 4.905, 5.964], [1.467, 10.311, 6.713], [2.9, 5.617, 5.758], [6.392, 8.9, 7.556], [5.436, 4.038, 5.842], [3.049, 4.942, 12.298], [4.518, 4.974, 15.042], [9.931, 2.351, 10.455], [0.161, 3.307, 5.81], [8.515, 2.015, 5.638], [7.98, 3.585, 11.715], [3.122, 9.958, 9.654], [6.874, 0.992, 14.861], [2.701, 1.868, 10.224], [6.539, 2.933, 11.442], [6.211, 1.343, 9.084], [7.073, 1.446, 6.068], [10.377, 5.223, 7.562], [4.625, 1.343, 8.266], [3.629, 8.592, 5.922], [8.924, 4.877, 9.657], [6.535, 8.962, 5.917], [9.963, 1.967, 6.34], [4.356, 5.309, 8.182], [8.043, 9.223, 13.504], [9.2, 5.596, 5.242], [2.486, 1.312, 11.753], [1.906, 2.217, 12.895], [4.824, 8.02, 11.438], [10.013, 10.194, 9.479], [1.372, 5.433, 5.29], [4.016, 4.548, 5.171], [2.956, 5.472, 7.383], [5.168, 4.098, 7.457], [2.117, 0.875, 7.787], [0.282, 2.161, 16.468], [3.246, 7.139, 5.35], [9.157, 5.873, 8.415], [5.535, 9.244, 12.247], [4.316, 7.535, 23.829], [0.759, 3.878, 20.163], [0.819, 10.349, 23.784], [5.932, 0.036, 19.586], [4.183, 6.396, 19.745], [0.818, 3.729, 22.294], [4.319, 8.981, 22.307], [10.07, 4.527, 17.792], [6.071, 5.144, 21.813], [2.495, 5.217, 19.583], [7.819, 9.72, 19.96], [5.687, 4.173, 17.9], [4.318, 3.728, 22.297], [10.364, 8.104, 12.874], [1.758, 4.531, 14.967], [6.07, 10.394, 21.823], [0.818, 5.095, 23.769], [7.816, 10.348, 23.784], [7.82, 5.096, 23.77], [2.569, 5.143, 21.814], [6.328, 1.554, 18.256], [0.816, 9.222, 20.222], [2.594, 10.235, 19.732], [7.816, 2.291, 23.825], [9.29, 1.912, 19.092], [7.816, 7.536, 23.828], [9.543, 0.615, 14.102], [6.067, 6.391, 23.399], [9.316, 7.712, 14.678], [4.316, 2.289, 23.828], [0.818, 8.983, 22.31], [0.48, 2.752, 18.393], [6.533, 2.219, 16.368], [2.569, 2.614, 22.012], [9.568, 7.868, 22.018], [7.818, 8.982, 22.308], [9.567, 10.395, 21.828], [5.963, 5.202, 19.651], [6.067, 7.868, 22.016], [2.568, 10.395, 21.825], [9.567, 6.39, 23.4], [9.566, 1.147, 23.408], [2.568, 6.39, 23.399], [9.846, 9.653, 18.052], [9.626, 5.333, 19.648], [0.818, 2.291, 23.824], [9.715, 0.138, 19.739], [6.068, 1.144, 23.406], [6.371, 6.715, 18.404], [2.982, 6.11, 15.715], [2.342, 7.212, 14.354], [9.172, 7.028, 18.789], [9.87, 5.868, 14.391], [7.662, 3.766, 15.873], [4.078, 1.125, 19.457], [9.567, 2.616, 22.014], [4.322, 10.347, 23.781], [4.567, 2.381, 16.236], [4.319, 5.094, 23.77], [4.342, 3.867, 20.115], [0.923, 6.379, 19.901], [4.392, 9.166, 20.192], [4.374, 7.815, 18.286], [9.569, 5.143, 21.812], [6.066, 2.615, 22.013], [7.817, 3.73, 22.295], [2.569, 7.869, 22.017], [10.456, 4.633, 11.795], [4.277, 2.743, 18.284], [2.568, 1.146, 23.407], [5.803, 9.313, 18.05], [0.818, 7.535, 23.828], [7.837, 8.393, 17.739], [9.752, 9.933, 12.148], [4.619, 7.196, 16.44], [2.453, 6.363, 17.752], [7.803, 7.132, 15.878], [1.125, 6.093, 12.931], [0.184, 8.267, 15.99], [7.804, 4.443, 20.101], [6.256, 5.652, 16.212], [0.027, 0.007, 16.144], [3.373, 3.413, 14.02], [9.966, 4.088, 15.604], [1.559, 10.378, 11.662], [2.686, 9.051, 18.13], [8.423, 9.824, 15.995], [2.48, 3.597, 18.193], [3.968, 0.82, 12.274], [0.73, 7.821, 18.249], [5.327, 3.884, 12.048], [1.218, 1.005, 19.085]]}, "structure_after_r2SCAN": {"cell_angstrom": [10.5, 10.5, 29.0], "elements": "O Si Si O Si Si O O O O O O O O Si Si O Si O O Si O Si O O O O O O O O O Si Si Si Si O Si O O O O O O O O O Si Si Si O O Si O Si Si Si O O Si O Si O O O O O O O O Si O O O O Hf O Hf Hf O O Hf O O Hf O O O O O O O O O Hf O O O O Hf Hf O Hf Hf Hf O O Hf O Hf O O Hf Hf Hf O Hf O Hf Hf O Hf O O O O O O O O O O O O Hf O O Hf O O Hf Hf O O Y Y O O O Y O O Y Y Y Y O O O O O Y O O", "tags": "00111101010010011110101010000111100000111001111110000100010111100000100121211221211121122222111212121221122221222221121211111112212111122221121211111111111111111111", "positions_angstrom": [[3.792, 8.636, 7.558], [7.759, 6.128, 5.825], [9.352, 1.303, 9.318], [5.172, 6.524, 11.845], [0.08, 8.72, 8.856], [2.249, 9.25, 10.728], [2.529, 9.743, 5.629], [4.164, 5.112, 9.785], [0.84, 8.974, 7.432], [9.57, 7.454, 8.816], [9.82, 1.981, 7.96], [0.315, 0.647, 5.94], [1.119, 8.313, 10.05], [5.934, 2.507, 5.534], [5.158, 8.145, 8.299], [5.45, 0.272, 11.712], [6.156, 2.794, 9.853], [3.23, 0.975, 8.953], [6.431, 1.495, 12.188], [5.305, 6.587, 7.917], [8.06, 11.027, 14.308], [7.894, 6.068, 7.436], [4.356, 5.159, 11.406], [7.062, 10.428, 5.489], [5.635, 0.203, 10.129], [6.581, 5.103, 5.377], [7.075, 1.338, 7.686], [5.059, 8.904, 5.251], [7.426, 7.683, 5.416], [5.218, 8.184, 9.876], [3.177, 8.207, 11.532], [7.906, 0.938, 9.857], [9.373, 3.904, 10.947], [0.003, 4.905, 5.964], [1.467, 10.311, 6.713], [2.9, 5.617, 5.758], [6.392, 8.9, 7.556], [5.436, 4.038, 5.842], [2.971, 5.088, 12.202], [4.45, 5.428, 14.827], [9.922, 2.348, 10.484], [0.161, 3.307, 5.81], [8.515, 2.015, 5.638], [7.936, 3.605, 11.704], [3.137, 9.992, 9.644], [6.91, 1.569, 14.714], [2.74, 1.93, 10.213], [6.49, 2.956, 11.421], [6.187, 1.343, 9.064], [7.073, 1.446, 6.068], [10.377, 5.223, 7.562], [4.625, 1.343, 8.266], [3.629, 8.592, 5.922], [8.94, 4.877, 9.666], [6.535, 8.962, 5.917], [9.963, 1.967, 6.34], [4.356, 5.309, 8.182], [7.981, 9.77, 13.28], [9.2, 5.596, 5.242], [2.551, 1.363, 11.746], [2.037, 2.271, 12.922], [4.809, 8.031, 11.417], [10.045, 10.219, 9.438], [1.372, 5.433, 5.29], [4.016, 4.548, 5.171], [2.956, 5.472, 7.383], [5.168, 4.098, 7.457], [2.117, 0.875, 7.787], [0.272, 2.689, 16.185], [3.246, 7.139, 5.35], [9.157, 5.873, 8.415], [5.548, 9.221, 12.235], [4.338, 8.209, 23.511], [0.78, 4.507, 19.845], [0.841, 11.024, 23.466], [5.954, 0.626, 19.27], [4.197, 7.014, 19.402], [0.84, 4.404, 21.976], [4.341, 9.655, 21.989], [10.053, 5.094, 17.478], [6.092, 5.819, 21.495], [2.492, 5.85, 19.267], [7.846, 10.317, 19.649], [5.703, 4.74, 17.584], [4.34, 4.403, 21.978], [10.24, 8.506, 12.57], [1.68, 4.992, 14.814], [6.092, 11.068, 21.505], [0.84, 5.769, 23.451], [7.838, 11.023, 23.466], [7.842, 5.77, 23.451], [2.59, 5.817, 21.495], [6.359, 2.166, 17.997], [0.841, 9.844, 19.91], [2.613, 10.832, 19.414], [7.838, 2.965, 23.507], [9.329, 2.535, 18.832], [7.838, 8.21, 23.51], [9.524, 1.155, 13.819], [6.089, 7.065, 23.081], [9.32, 8.21, 14.396], [4.338, 2.963, 23.509], [0.84, 9.657, 21.992], [0.5, 3.348, 18.08], [6.49, 2.848, 16.127], [2.591, 3.289, 21.694], [9.59, 8.542, 21.7], [7.84, 9.656, 21.99], [9.589, 11.069, 21.51], [5.976, 5.819, 19.315], [6.089, 8.542, 21.698], [2.589, 11.07, 21.507], [9.589, 7.064, 23.081], [9.588, 1.822, 23.09], [2.59, 7.065, 23.081], [9.895, 10.266, 17.728], [9.64, 5.933, 19.32], [0.84, 2.965, 23.506], [9.744, 0.743, 19.412], [6.089, 1.818, 23.088], [6.367, 7.313, 18.054], [2.929, 6.595, 15.442], [2.246, 7.586, 14.018], [9.184, 7.618, 18.458], [9.844, 6.358, 14.138], [7.619, 4.363, 15.569], [4.108, 1.721, 19.18], [9.589, 3.29, 21.696], [4.344, 11.021, 23.463], [4.493, 2.878, 16.006], [4.341, 5.769, 23.452], [4.364, 4.5, 19.811], [0.924, 7.004, 19.598], [4.413, 9.776, 19.877], [4.393, 8.424, 17.932], [9.591, 5.817, 21.494], [6.088, 3.29, 21.695], [7.839, 4.404, 21.977], [2.59, 8.543, 21.699], [10.396, 4.652, 11.882], [4.267, 3.342, 18.04], [2.59, 1.82, 23.089], [5.821, 9.913, 17.724], [0.84, 8.21, 23.51], [7.857, 8.978, 17.418], [9.646, 10.393, 11.908], [4.56, 7.751, 16.1], [2.42, 6.94, 17.454], [7.77, 7.705, 15.578], [1.06, 6.413, 12.666], [0.197, 8.799, 15.685], [7.813, 5.078, 19.794], [6.228, 6.236, 15.886], [0.08, 0.554, 15.786], [3.252, 3.734, 14.047], [9.885, 4.568, 15.289], [1.557, 10.482, 11.61], [2.704, 9.653, 17.806], [8.472, 10.369, 15.725], [2.493, 4.201, 17.896], [3.983, 0.741, 12.201], [0.739, 8.425, 17.931], [5.264, 3.902, 12.008], [1.265, 1.621, 18.772]]}, "run_times": ["melt and quench of 2 cells with the learned potential PET-MAD, 64 runs (164 atoms): 2,638 to 8,267 s each on 4 vCPUs (AMD EPYC, Intel Xeon).", "r²SCAN relaxation, 128 runs (164 atoms): 107 to 719 s each on 16 vCPUs (AMD EPYC, Intel Xeon).", "HSE06 single point, 4 runs (164 atoms): 399 to 619 s each on 16 vCPUs (AMD EPYC, Intel Xeon)."]}